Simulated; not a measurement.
{"formula": "RbK2LaCl6", "space_group": "R3", "property": "refractive index and optical absorption", "method": {"name": "r²SCAN+rVV10 by independent particles, moved to HSE06's gap, without excitons, local fields, phonons or spin–orbit coupling", "program": "dft", "known_error": "In our tests on 54 crystals with direct gaps over 1.2 eV, it missed the refractive index measured below the gap by 3% on average, while Abbe numbers were about a quarter too high, and absorption near the edge was often only half the measured."}, "notes": ["r²SCAN+rVV10 misplaces the f levels of La, so the transitions from or to them are unreliable.", "The onsets rest on HSE06's gap, which is too narrow in such halides, and leave out excitons, which lower a real edge and so take back part of that error. In our tests on five, that gap lay from 1.5 eV under the measured edge of absorption to 0.3 above it.", "Coordinates of k are in the reciprocal axes of the conventional cell.", "The remaining notes are on the crystal's structure and ground state.", "The gap of a halide in r²SCAN+rVV10 is typically 25 to 35% too narrow, by our tests."], "caution": "Some of these results are doubtful; see the notes after them.", "structure": {"cell": {"a": 7.797, "c": 19.879}, "sites": [["Rb", "3a", 0, 0, 0], ["K", "3a", 0, 0, 0.2101], ["K", "3a", 0, 0, 0.7217], ["La", "3a", 0, 0, 0.5121], ["Cl", "9b", 0.0417, 0.3366, 0.1099], ["Cl", "9b", 0.0644, 0.6766, 0.2698]], "relaxed_in": "r²SCAN+rVV10", "starting_structure": "a calculated one from the Alexandria database"}, "values": {"refractive_index_at_long_wavelengths": 1.56, "electronic_permittivity": 2.43, "refractive_index_at_589_nm": 1.57, "refractive_index_at_589_nm_by_polarisation": {"across c": 1.58, "along c": 1.57}, "birefringence_at_long_wavelengths": 0.005, "birefringence_at_589_nm": 0.006, "abbe_number": 49, "onset_of_direct_absorption_at_1_per_μm_eV": 6.85, "onset_above_band_gap_eV": 0.09, "onset_of_direct_absorption_at_10_per_μm_eV": 6.89, "direct_absorption_at_589_nm_per_μm": 0, "efficiency_of_an_ideal_solar_cell_0.5_μm_thick_by_direct_absorption_percent": 0.0}, "ground_state": {"method": "r²SCAN+rVV10", "program": "dft", "energy_above_hull_meV_per_atom": 71, "magnetic_order": "none"}, "notes_on_the_results": {"notes": ["Every transition is moved up by 1.46 eV, which makes the least direct gap 6.81 eV, as in HSE06. The band gap in HSE06 is 6.75 eV, and without phonons nothing is absorbed between the two.", "The transition across r²SCAN+rVV10's least direct gap, at a point near k = (0.67, −0.33, 0.33), is forbidden or nearly so: its Kane energy 2|p|²/m is under 0.01 eV. The first transition at that point whose mean Kane energy is 1 eV or more lies 1.16 eV higher. But absorption is strong just above that gap, so the transition across the least direct gap doesn't describe the edge.", "The polarisations' onsets lie close together: their spread, from where one reaches 1 per μm to where all do, is 0.01 eV.", "Up to 14 eV, the mean ε₂, smoothed by 0.1 eV, has peaks of 1.0 at 7.0 eV, 4.5 at 8.1 eV, 3.0 at 10.1 eV and 2.2 at 12.6 eV.", "Spin–orbit coupling, which is left out, narrows the band gap by 0.08 eV, and may move the onsets by as much."]}, "run_times": {"this_property": ["HSE06 single point with band energies (10 atoms, 16 k-points, bands at 3 k-points): 15 s on 16 vCPUs (Intel Xeon).", "r²SCAN+rVV10 single point with independent-particle optics (10 atoms, 4×4×4 k-mesh, 112 bands, k·p interpolation between the k-points): 61 s on 4 vCPUs (Intel Xeon).", "r²SCAN+rVV10 single point with independent-particle optics (10 atoms, 4×4×4 k-mesh, 1 k-point for the optics, 45 empty bands): 67 s on 4 vCPUs (Intel Xeon).", "Together these used 13 vCPU-minutes."]}}